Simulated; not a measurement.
{"formula": "Fr2LiTlF6", "space_group": "Fm-3m", "property": "band gap", "method": {"name": "HSE06, without phonons or spin–orbit coupling, but for the values that name the coupling", "program": "dft", "known_error": "In our tests on ten halides of Tl or Pb, HSE06 without spin–orbit coupling missed the measured gap by 0.3 eV on average, either way."}, "notes": ["The change that spin–orbit coupling makes to the gap is from HSE06 made self-consistent with it.", "The remaining notes are on the crystal's structure and ground state.", "Nearly all the compounds of Fr from which the hull is built are copies of like elements' compounds, so a missing competing phase is likelier than usual."], "values": {"band_gap_eV": 5.16, "gap_type": "direct", "valence_top_at": "Γ", "conduction_bottom_at": "Γ", "least_direct_gap_eV": 5.16, "band_gap_with_spin_orbit_eV": 4.5, "least_direct_gap_with_spin_orbit_eV": 4.5}, "structure": {"cell": {"a": 8.912}, "sites": [["Fr", "8c", 0.25, 0.25, 0.25], ["Li", "4a", 0, 0, 0], ["Tl", "4b", 0.5, 0.5, 0.5], ["F", "24e", 0.2531, 0, 0]], "relaxed_in": "r²SCAN", "starting_structure": "a guess, made by putting other elements into another crystal's structure, with its cell estimated from like compounds, by learned potentials and a fit to DFT's volumes"}, "ground_state": {"method": "r²SCAN", "program": "dft", "energy_above_hull_meV_per_atom": 22, "band_gap_eV": 3.95, "band_gap_with_spin_orbit_eV": 3.42, "magnetic_order": "none"}, "run_times": {"this_property": ["HSE06 single point with band energies (10 atoms, 3×3×3 k-mesh, bands at 3 k-points): 23 s on 16 vCPUs (AMD EPYC).", "HSE06 single point (10 atoms, 3×3×3 k-mesh): 6 s on 16 vCPUs (Intel Xeon).", "HSE06+SOC single point (10 atoms, 3×3×3 k-mesh): 2.1 min on 16 vCPUs (Intel Xeon).", "Together these used 41 vCPU-minutes."]}}